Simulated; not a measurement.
{"formula": "La2Co3Ni", "space_group": "R-3m", "property": "magnetic moments under pressure", "method": {"name": "r²SCAN, from cells of slightly less and more volume with the shape and atoms relaxed, at 0 K", "program": "dft", "known_error": "In our tests of r²SCAN on three strongly magnetic metals, the net moment's fall with pressure was within 12% of the measured one in two of them, but three times too small in YFe₂, and in 29 crystals whose d ln m/d ln V was 1 or more, another meta-GGA found no magnetic order in half, and typically differed by a factor of two in the rest."}, "notes": ["The remaining notes are on the crystal's structure and ground state.", "r²SCAN puts the magnetic metals Cr, Fe and Co too low in energy beside many of their compounds, so one that has been made can seem unstable, most of all where that element is among its competing phases.", "r²SCAN can give a metal moments that are too large, or that the real one lacks, and can choose the wrong order."], "structure": {"cell": {"a": 5.001, "c": 13.966}, "sites": [["La", "6c", 0, 0, 0.382], ["Co", "9d", 0.5, 0, 0.5], ["Ni", "3a", 0, 0, 0]], "relaxed_in": "r²SCAN", "starting_structure": "a guess, made by putting other elements into another crystal's structure, and relaxing or resizing it with learned potentials"}, "values": {"log_moment_slope_with_log_volume": 1.17, "hydrostatic_bulk_modulus_GPa": 84.7}, "ground_state": {"method": "r²SCAN", "program": "dft", "energy_above_hull_meV_per_atom": 63, "magnetic_order": "antiferromagnetic"}, "notes_on_the_results": {"notes": ["With 2% less and more volume (steps of 0.02 in ln V), and the shape and atoms relaxed, in the same magnetic order, the pressure changes by +1.77 and −1.62 GPa, which is a bulk modulus of 84.7 GPa. Each 1% of volume changes a by 0.22% and c by 0.55%.", "The integral of the spin density's size, which is 1.04 μB per atom, changes by −2.39% when squeezed and by +2.28% when stretched, so d ln m/d ln V is 1.17."]}, "run_times": {"this_property": ["r²SCAN relaxation in a fixed cell, 5 runs (12 atoms, 500 k-points, spin-polarised): from 26 s (2 steps) to 58 s (3 steps) on 16 vCPUs (Intel Xeon), summing to 3.9 min."]}}